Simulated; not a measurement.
{"formula": "Dy3S4", "space_group": "I-43d", "property": "Bader charges", "method": {"name": "r²SCAN, with Bader's analysis of the density", "program": "our DFT code", "known_error": "In our tests on ten compounds of lanthanides with 4f in the core, our DFT code's charge on the lanthanide was 0.03 to 0.08 e higher than VASP's, and no other element's differed by more."}, "notes": ["A Bader charge is not an oxidation state: in a salt it's usually smaller, and in an alloy it also counts how the atoms share the space.", "Our own script averages the atoms' charges, and gives any maximum of the density on a bond between two like atoms of a non-metal or metalloid to those atoms.", "Electrons between the atoms, as in an electride, count as an atom's unless the density has a maximum there.", "The remaining notes are on the crystal's structure and ground state.", "A real form can lie above another if it is made at high pressure or temperature. DFT can also misrank two forms, as r²SCAN puts rutile above anatase, and hcp Co above bcc.", "Dy is calculated as trivalent, with its 4f electrons held in the core, so their moment and levels are left out. Its PAW file is pslibrary's, regenerated with an added f projector that was set by agreement with VASP."], "caution": "The crystal's structure or ground state is in some doubt; see the notes after the results.", "values": {"mean_charges_e": {"Dy": 1.85, "S": -1.39}, "mean_basin_volumes_Å3": {"Dy": 15.4, "S": 24.0}}, "structure": {"cell": {"a": 8.284}, "sites": [["Dy", "12a", 0.375, 0, 0.25], ["S", "16c", 0.0708, 0.0708, 0.0708]], "relaxed_in": "r²SCAN", "starting_structure": "a calculated one from the Materials Project"}, "ground_state": {"method": "r²SCAN", "program": "our DFT code", "energy_above_hull_meV_per_atom": 98, "magnetic_order_without_4f_moments": "none"}, "notes_on_the_results": {"notes": ["The remaining notes are on the crystal's structure and ground state.", "Another structure of this formula, one from Alexandria in space group Cmmm, lies 88 meV per atom below the crystal."]}, "run_times": {"this_property": ["Our DFT code, r²SCAN single point with Bader charges (14 atoms, 7×7×7 k-mesh): 27 s on 4 vCPUs (AMD EPYC)."]}}